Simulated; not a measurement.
{"formula": "TlAg6O8(NO3)", "space_group": "Fmm2", "property": "relaxed structure and formation energy", "method": {"name": "r²SCAN", "program": "dft", "known_error": "On oxides and halides in our tests, it missed measured formation enthalpies by 0.07 eV per atom and volumes by 1% on average. Its competing phases and elements may have used any of our builds. Put on one zero, their energies agreed within 0.13 meV per atom in nine of ten, but about one magnetic run in fifty ended in another state."}, "notes": ["A learned potential took the relaxation's first steps, and DFT finished it. No distortion of lower symmetry was looked for, except any that an order of spins or orbitals brings, so the crystal may be unstable against one.", "The values with spin–orbit coupling rest on a further run, with no atom moved. All the others leave it out.", "The hull is built from a list of measured and predicted phases of these elements, in the same method. Most of those were relaxed by a learned potential and then loosely by DFT, which in a few left the potential's cell as it was.", "In our tests the cohesive energies of 22 transition metals missed by 0.4 eV per atom on average, and a compound carries its elements' errors in proportion.", "Without spin–orbit coupling, which lowers free atoms of Tl, Pb, Bi and Po, the cohesive energy is too high.", "The states at the Fermi level are averaged over about 0.1 eV.", "A label such as Ag1 counts that element's sites, in the structure's order.", "The formation energy is relative to hcp Tl, fcc Ag, N₂ molecules and O₂ molecules.", "Our list of phases has no other structure of this formula, so none was compared."], "caution": "Some of these results are doubtful; see the notes after them.", "structure": {"cell": {"a": 9.685, "b": 10.059, "c": 10.141}, "sites": [["Tl", "4a", 0, 0, 0.0001], ["Ag", "8b", 0.25, 0.25, 0.0019], ["Ag", "8c", 0, 0.2465, 0.7476], ["Ag", "8d", 0.2467, 0, 0.2537], ["N", "4a", 0, 0, 0.5201], ["O", "4a", 0, 0, 0.644], ["O", "8c", 0, 0.1082, 0.4596], ["O", "16e", 0.1434, 0.139, 0.1399], ["O", "16e", 0.145, 0.1392, 0.8633]], "relaxed_in": "r²SCAN", "before_relaxation": {"source": "a guess, made by putting other elements into another crystal's structure, and relaxing or resizing it with learned potentials", "space_group": "Fmm2", "cell": {"a": 9.759, "b": 10.046, "c": 10.159}, "sites": [["Tl", "4a", 0, 0, 0], ["Ag", "8b", 0.25, 0.25, 0.0019], ["Ag", "8c", 0, 0.2469, 0.7481], ["Ag", "8d", 0.2473, 0, 0.2532], ["N", "4a", 0, 0, 0.5226], ["O", "4a", 0, 0, 0.6465], ["O", "8c", 0, 0.1084, 0.4625], ["O", "16e", 0.1432, 0.1392, 0.1397], ["O", "16e", 0.1453, 0.1397, 0.8629]]}}, "values": {"formation_energy_eV_per_atom": -0.289, "energy_above_hull_meV_per_atom": 0, "cohesive_energy_eV_per_atom": 3.2, "band_gap_eV": 0.0, "states_at_fermi_level_per_eV_per_atom": 0.45, "unenhanced_sommerfeld_coefficient_mJ_per_K2_per_mol_of_atoms": 1.07, "density_g_per_cm3": 7.0, "volume_Å3_per_atom": 13.0, "magnetic_order": "none", "formation_energy_with_spin_orbit_eV_per_atom": -0.286, "band_gap_with_spin_orbit_eV": 0.0, "states_at_fermi_level_with_spin_orbit_per_eV_per_atom": 0.41, "dimensions_of_bonding": 3, "is_polar": true, "nearest_neighbours_Å": {"N–O": 1.25, "Ag–O": 2.06, "Tl–O": 2.42}, "neighbours": {"Tl": "8 O (4 at 2.42 and 4 at 2.43 Å) [TlO₈ cube]", "Ag1": "6 O (2 at 2.06, 2 at 2.07 and 2 at 2.84 Å) [AgO₄ square, angles 86 to 95°]", "Ag2": "6 O (4 at 2.11 to 2.12 and 2 at 2.60 to 2.69 Å)", "Ag3": "5 O (4 at 2.07 and 1 at 2.69 Å)", "N": "3 O (2 at 1.25 and 1 at 1.26 Å)", "O1": "1 N at 1.26 Å and 4 Ag at 2.69 Å", "O2": "1 N at 1.25 Å and 3 Ag (1 at 2.60 and 2 at 2.84 Å)", "O3 and O4": "3 Ag at 2.06 to 2.12 Å and 1 Tl at 2.42 to 2.43 Å"}, "shortest_distances_of_other_pairs_Å": {"Ag–Ag": 3.47, "Tl–Ag": 3.49}, "lowest_mixture_of_other_formulas": [{"formula": "AgO", "space_group": "P2_1/c", "share_of_atoms": 0.526, "formation_energy_eV_per_atom": -0.156, "structure_is_from": "the Materials Project"}, {"formula": "AgNO3", "space_group": "Pbca", "share_of_atoms": 0.263, "formation_energy_eV_per_atom": -0.3, "structure_is_from": "the Materials Project"}, {"formula": "Tl2O3", "space_group": "Ia-3", "share_of_atoms": 0.132, "formation_energy_eV_per_atom": -0.783, "structure_is_from": "the Materials Project"}, {"formula": "O2", "space_group": "C2/m", "share_of_atoms": 0.079, "formation_energy_eV_per_atom": -0.028, "structure_is_from": "the Materials Project"}], "energy_above_that_mixture_meV_per_atom": -23}, "notes_on_the_results": {"notes": ["Through its 8 O, Tl shares edges with 12 Ag. Through its 6 O, Ag1 shares edges with 2 Tl and 2 Ag, and corners with 8 Ag (Ag–O–Ag 113 to 120°) and 2 N. Through its 6 O, Ag2 shares edges with 2 Tl and 4 Ag, and corners with 5 Ag (Ag–O–Ag 113 to 134°) and 2 N. Through its 5 O, Ag3 shares edges with 2 Tl and 2 Ag, and corners with 7 Ag (Ag–O–Ag 113 to 131°) and 1 N. Through its 3 O, N shares corners with 10 Ag.", "The relaxed crystal is itself among the listed phases, one built by analogy with a form of Ag₆HgNO₁₁.", "No lower state came from starting with parallel or opposed spins. The first, coarse run had moments, which died in the relaxation.", "By the formula's charges, there are holes on its Ag or its anions, which r²SCAN may spread too far. So the real crystal may have moments or a gap, as most other salts with such holes do in our calculations."]}, "run_times": {"relaxation_and_ground_state": ["The learned potential PET-MAD, first guess at the structure, which DFT may not use (19 atoms): 10 s on 4 vCPUs (AMD EPYC).", "r²SCAN single point, 12 runs (19 atoms): from 35 s (75 k-points, light settings) to 84 s (75 k-points, spin-polarised, light settings) on 4 vCPUs (Intel Xeon), summing to 12 min.", "r²SCAN single point, 6 runs (spin-polarised, light settings): from 23 s (38 atoms, 36 k-points) to 36 s (19 atoms, 75 k-points) on 16 vCPUs (Intel Xeon), summing to 3.0 min.", "r²SCAN relaxation, 3 runs (19 atoms): from 21 s (7×7×7 k-mesh, 2 steps) to 91 s (192 k-points, spin-polarised, 6 steps) on 16 vCPUs (Intel Xeon), summing to 3.1 min.", "r²SCAN single point with band energies (19 atoms, 6×6×6 k-mesh, bands at 171 k-points): 31 s on 16 vCPUs (Intel Xeon).", "r²SCAN single point with density of states (19 atoms, 75 k-points, 600-point k-mesh for the density of states): 20 s on 16 vCPUs (Intel Xeon).", "r²SCAN+SOC single point with density of states (19 atoms, 75 k-points, 600-point k-mesh for the density of states): 1.7 min on 16 vCPUs (Intel Xeon).", "Together these used 3.1 vCPU-hours."]}}